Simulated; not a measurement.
{"reaction": "Si(OMe)3(acac) → Si(OMe)3 + acac", "what": "Loss of acac from (acetylacetonato)trimethoxysilane as a radical, in the gas", "ligands": {"OMe": "methoxo", "acac": "acetylacetonato"}, "about": "Each species is calculated as one uncharged molecule in vacuum, in its lowest form found, whatever its form in a real solid, liquid or vapour. Molecules are chosen to fill series, and some have never been made.", "series": ["Loss of X from Si(OMe)3X as a radical, in the gas", "Loss of acac from Si(acac)Z3 as a radical, in the gas"], "method": {"program": "The DFT code, in Gaussian basis sets, with all electrons and scalar relativity (X2C).", "structures": "Shapes, conformers and spins were searched with the learned potential OrbMol-v2. The lowest few of each spin were then relaxed in PBE0-D3(BJ), which also gave the harmonic vibrations. That used x2c-TZVPPall on C and H, and the energies' basis on other atoms.", "energies": "Single points on those structures, each with a search for lower electronic states, in x2c-TZVPPall (quadruple zeta from K on) with added diffuse functions, and with no counterpoise correction. Open shells are unrestricted, and so is a singlet where that lowers it. Each species has the spin that is lowest in ωB97M-V, which is the main method. ωB97M(2) is a double hybrid.", "CCSD(T)": "On restricted Hartree–Fock orbitals, in x2c-TZVPPall, plus MP2's change on going to x2c-QZVPPall with added diffuse functions. Hf to Hg instead have cc-pwCVTZ-PP and cc-pwCVQZ-PP, with core potentials. The valence is correlated, with any shells just under it, and the rest is frozen. It isn't extrapolated to a complete basis.", "thermal_terms": "An ideal gas at 1 bar, of rigid rotors with PBE0-D3(BJ)'s unscaled harmonic vibrations. The entropy of modes under about 100 cm⁻¹ is damped by Grimme's formula. Only one conformer counts, so entropies and free energies of floppy molecules are rough. All the methods share these terms, and the spin–orbit shift.", "charges_and_bond_orders": "Intrinsic charges and spin populations come from the DFT code's own form of intrinsic atomic orbitals, and bond orders are Wiberg–Mayer indices in similar orbitals.", "spin_orbit_coupling": "Only degenerate radicals' first-order lowering is counted, from their PBE0 orbitals, or for a free atom from the DFT code's built-in PBE atom."}, "check_against_measurements": "This reaction counts as unchecked, as the check had too few cases like it. On 36 measured main-group bond enthalpies (nearly all to H, halogens or alkyls, and none of them to Ga or In), ωB97M-V is off by a mean of 10 kJ/mol (3.1%), and passes the marks that were set beforehand.", "check_of_the_search": "Of 139 random reactions that were searched again, with 2.5 times the effort and other random starts, 0 of 263 species and 2 of 32 saddles came out over 4 kJ/mol lower. The largest fall in a barrier was 41 kJ/mol (13%). The reaction enthalpies moved by a mean of 0.1 kJ/mol (0.04%). That leaves out 1 whose repeat hadn't ended.", "products_less_reactants": {"enthalpy_at_298_K_kJ_per_mol": {"ωB97M-V": 440.4, "PBE0-D3(BJ)": 413.3, "r²SCAN-D4": 411.8, "ωB97M(2)": 434.3, "CCSD(T)": 430.9}, "agreement": "The 5 values agree on its sign. They span 29 kJ/mol, or 6% of ωB97M-V's.", "its_parts_kJ_per_mol": {"ωB97M-V electronic energy": 453.7, "spin–orbit shift": 0.0, "PBE0-D3(BJ) zero-point energy": -18.7, "heating to 298 K": 5.4}, "PBE0-D3(BJ)_entropy_at_298_K_J_per_mol_K": 239, "ωB97M-V_Gibbs_energy_at_1_bar_kJ_per_mol": {"298 K": 369, "500 K": 322, "700 K": 277}, "D3(BJ)_dispersion's_part_of_PBE0's_value_kJ_per_mol": 20.5}, "the_broken_bond_in_PBE0-D3(BJ)": {"ligand": "acac", "binds": "by 2 of its 2 possible donor atoms", "distances_Å": {"Si–O": [1.749, 1.936]}, "sum_of_those_bonds'_orders": 0.93, "ligand's_intrinsic_charge_e": -0.33, "ligand's_Bader_charge_e": -0.83, "electronic_energy_to_part_the_unrelaxed_fragments_kJ_per_mol": 515, "their_relaxation_afterwards_kJ_per_mol": {"the rest": -37, "the ligand": -53}}, "ceilings_on_the_rate": {"method": "A rough ceiling, as no path was searched: the equilibrium constant, times the rate at which the two products would rejoin if every collision of hard spheres 5 Å across did so, and at most kT/h. A barrier to rejoining, a change of spin or the need to line up makes the real rate lower, perhaps by powers of ten. It's the forward rate alone, in the high-pressure limit, so a small molecule at a reactor's pressure can be far slower, and a surface far faster. The rates aren't checked against measurements, and an error of 10 kJ/mol changes one 8-fold at 300 °C. The methods share their entropies, whose error can be tenfold too, and isn't in the spread.", "200 °C": {"log10_of_the_rate_per_s": {"ωB97M-V": -26.6, "PBE0-D3(BJ)": -23.6, "r²SCAN-D4": -23.4, "ωB97M(2)": -25.9, "CCSD(T)": -25.5}, "spread_across_methods_in_powers_of_ten": 3.2, "in_ωB97M-V": {"set_by": "the products' parting", "ΔH_kJ_per_mol": 440, "log10_of_the_prefactor_of_exp(−ΔH/RT)_per_s": 22.0}}, "300 °C": {"log10_of_the_rate_per_s": {"ωB97M-V": -18.2, "PBE0-D3(BJ)": -15.7, "r²SCAN-D4": -15.6, "ωB97M(2)": -17.6, "CCSD(T)": -17.3}, "spread_across_methods_in_powers_of_ten": 2.6, "in_ωB97M-V": {"set_by": "the products' parting", "ΔH_kJ_per_mol": 439, "log10_of_the_prefactor_of_exp(−ΔH/RT)_per_s": 21.8}}, "400 °C": {"log10_of_the_rate_per_s": {"ωB97M-V": -12.3, "PBE0-D3(BJ)": -10.2, "r²SCAN-D4": -10.1, "ωB97M(2)": -11.9, "CCSD(T)": -11.6}, "spread_across_methods_in_powers_of_ten": 2.2, "in_ωB97M-V": {"set_by": "the products' parting", "ΔH_kJ_per_mol": 438, "log10_of_the_prefactor_of_exp(−ΔH/RT)_per_s": 21.7}}}, "species": [{"species": "Si(OMe)3(acac)", "name": "(acetylacetonato)trimethoxysilane", "formula": "C8H16O5Si", "spin": "singlet", "starts_relaxed": {"by the learned potential": 32, "by DFT, until clearly higher": 4}, "in_PBE0-D3(BJ)": {"bonds_to_the_centre": [{"ligand": "OMe", "count": 2, "distances_Å": {"Si–O": 1.64}, "bond_order": 0.76, "relaxed_force_constant_N_per_m": 429, "ligand's_intrinsic_charge_e": -0.46}, {"ligand": "OMe", "count": 1, "distances_Å": {"Si–O": 1.668}, "bond_order": 0.68, "relaxed_force_constant_N_per_m": 386, "ligand's_intrinsic_charge_e": -0.51}, {"ligand": "acac", "count": 1, "binds": "by 2 of its 2 possible donor atoms", "distances_Å": {"Si–O": [1.749, 1.936]}, "sum_of_those_bonds'_orders": 0.93, "ligand's_intrinsic_charge_e": -0.33}], "angles_degrees": {"O–Si–O": [82, 87, 88, 92, 96, 115, 116, 127, 177]}, "centre's_charge_e": {"intrinsic": 1.77, "Bader": 3.28}, "dipole_moment_D": 4.9, "highest_filled_level_eV": -7.01, "orbital_gap_eV": 5.18, "zero_point_energy_kJ_per_mol": 640.0, "entropy_at_298_K_J_per_mol_K": 562, "strongest_harmonic_infrared_bands_[cm⁻¹,km/mol]": [[726, 214], [1159, 387], [1230, 187], [1596, 627], [1682, 423]], "atoms_Å": "Si 0.000 0.000 0.000; C 0.433 1.903 1.980; O 0.840 0.990 1.002; H -0.073 1.408 2.813; H -0.241 2.665 1.576; H 1.327 2.403 2.361; C 2.326 0.246 -1.366; O 1.331 -0.572 -0.827; H 3.076 -0.386 -1.848; H 1.923 0.932 -2.123; H 2.819 0.844 -0.593; C 0.008 -2.709 0.148; O -0.631 -1.473 0.370; H 0.968 -2.765 0.664; H -0.650 -3.491 0.533; H 0.188 -2.883 -0.915; C -3.894 0.881 1.328; C -2.742 0.791 0.384; O -1.611 0.601 0.890; C -2.932 0.937 -1.001; C -1.842 0.978 -1.836; C -1.961 1.292 -3.285; O -0.630 0.771 -1.438; H -3.629 1.530 2.163; H -4.800 1.240 0.846; H -4.076 -0.115 1.740; H -3.920 1.112 -1.399; H -1.335 2.156 -3.517; H -1.575 0.453 -3.866; H -2.989 1.496 -3.575"}}, {"species": "Si(OMe)3", "name": "trimethoxosilicon", "formula": "C3H9O3Si", "spin": "doublet", "⟨S²⟩_in_ωB97M-V": 0.751, "starts_relaxed": {"by the learned potential": 32, "by DFT, until clearly higher": 2}, "in_PBE0-D3(BJ)": {"bonds_to_the_centre": [{"ligand": "OMe", "count": 3, "distances_Å": {"Si–O": 1.635}, "bond_order": 0.82, "relaxed_force_constant_N_per_m": 456, "ligand's_intrinsic_charge_e": -0.45}], "angles_degrees": {"O–Si–O": [108]}, "centre's_charge_e": {"intrinsic": 1.34, "Bader": 2.45}, "centre's_intrinsic_spin_population": 0.73, "dipole_moment_D": 0.55, "highest_filled_level_eV": -5.62, "orbital_gap_eV": 3.81, "zero_point_energy_kJ_per_mol": 335.6, "entropy_at_298_K_J_per_mol_K": 427, "strongest_harmonic_infrared_bands_[cm⁻¹,km/mol]": [[823, 181], [1141, 726], [1209, 246], [3029, 204], [3098, 80]], "atoms_Å": "Si 0.000 0.000 0.000; C 1.445 -1.307 1.879; O 1.193 -0.985 0.527; H 1.682 -0.411 2.458; H 2.299 -1.983 1.908; H 0.588 -1.808 2.337; C 0.248 -0.805 -2.572; O 0.193 0.224 -1.608; H 0.373 -0.341 -3.551; H 1.093 -1.473 -2.386; H -0.674 -1.394 -2.581; C -0.594 2.602 0.453; O 0.165 1.447 0.743; H -0.453 2.915 -0.584; H -1.661 2.433 0.629; H -0.255 3.400 1.113"}}, {"species": "acac", "name": "the neutral radical of the acetylacetonato ligand", "formula": "C5H7O2", "smiles": "CC(=O)C=C(C)[O]", "spin": "doublet", "⟨S²⟩_in_ωB97M-V": 0.77}], "run_times": ["search over shapes, conformers and spins, with the learned potential OrbMol-v2, 3 runs (14 to 30 atoms): 38 to 192 s each on 4 vCPUs (AMD EPYC).", "PBE0-D3(BJ) relaxations and vibrations, in the DFT code (30 atoms): 341 s on 16 vCPUs (AMD EPYC).", "single points in four functionals, with PBE0's charges and bond orders, in the DFT code (30 atoms): 143 s on 16 vCPUs (AMD EPYC).", "PBE0-D3(BJ) relaxations and vibrations, in the DFT code (16 atoms): 60 s on 8 vCPUs (AMD EPYC).", "single points in four functionals, with PBE0's charges and bond orders, in the DFT code (16 atoms): 38 s on 8 vCPUs (AMD EPYC).", "PBE0-D3(BJ) relaxations and vibrations, in the DFT code (14 atoms): 62 s on 4 vCPUs (AMD EPYC).", "single points in four functionals, with PBE0's charges and bond orders, in the DFT code (14 atoms): 60 s on 4 vCPUs (AMD EPYC).", "CCSD(T) in a triple-zeta basis, and MP2 in a quadruple-zeta one, in the DFT code (30 atoms): 45 s on one H200.", "CCSD(T) in a triple-zeta basis, and MP2 in a quadruple-zeta one, in the DFT code, 2 runs (14 to 16 atoms): 330 to 532 s each on 16 vCPUs (AMD EPYC).", "PBE0-D3(BJ) single points of the two unrelaxed fragments, in the DFT code (14 atoms): 14 s on 8 vCPUs (AMD EPYC)."]}